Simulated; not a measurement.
{"formula": "MgPdZn6", "space_group": "C2/m", "property": "plasma frequency and Fermi velocity", "method": {"name": "r²SCAN", "program": "The DFT code and BoltzTraP2 26.3.1", "known_error": "In our tests on 28 metals, its plasma frequencies missed the measured ones by 13% in the median and were mostly too high, most of all in the magnets Fe and FeSn, at 1.7 and 2.6 times the measured."}, "notes": ["BoltzTraP2 interpolated the bands from 1294 irreducible k-points. The sums over the Fermi surface are at 300 K, without spin–orbit coupling. The plasma frequency is Drude's, unscreened. All electrons are taken to have one mean free path λ, which isn't calculated. Correlations that make electrons heavier are left out."], "values": {"plasma_frequency_eV": 6.65, "rms_fermi_velocity_1e5_m_per_s": 10.4, "resistivity_times_mean_free_path_1e-16_ohm_m2": 12.4, "lowest_plasma_frequency_eV": 5.52, "highest_plasma_frequency_eV": 7.55, "resistivity_times_mean_free_path_along_best_axis_1e-16_ohm_m2": 10.3, "resistivity_times_mean_free_path_along_worst_axis_1e-16_ohm_m2": 17.0}, "structure": {"cell": {"a": 5.105, "b": 8.671, "c": 5.588, "beta": 99.39}, "sites": [["Mg", "2a", 0, 0, 0], ["Pd", "2c", 0, 0, 0.5], ["Zn", "4i", 0.4944, 0, 0.7379], ["Zn", "8j", 0.2447, 0.249, 0.7376]], "relaxed_in": "r²SCAN", "starting_structure": "a calculated one from the Alexandria database"}, "ground_state": {"method": "r²SCAN", "program": "dft", "energy_above_hull_meV_per_atom": 108, "magnetic_order": "none"}, "notes_on_the_results": {"notes": ["The plasma frequency is 7.55 eV at 10° from [10−1], 6.72 along b and 5.52 at 15° from [101], with a root mean square of 6.65. On their own k-mesh, these sums have 0.24 states per eV and atom at the Fermi level.", "The resistivity times λ is 10.3 × 10⁻¹⁶ Ω m² at 12° from [10−1], 11.6 along b and 17.0 at 17° from [101], with a harmonic mean of 12.4."]}, "run_times": {"this_property": ["r²SCAN single point with band energies, 5 runs (8 atoms, 378 k-points): from 6 s (bands at 185 k-points) to 14 s (bands at 320 k-points) on 16 vCPUs, summing to 53 s.", "BoltzTraP2, band interpolation and Boltzmann transport, 3 runs (8 atoms, 4 bands): from 8 s (498 irreducible k-points) to 12 s (1,294 irreducible k-points) on 4 vCPUs (Intel Xeon), summing to 30 s.", "Together these used 16 vCPU-minutes."]}}